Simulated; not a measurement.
{"step": "Ni(CO)3* → Ni(CO)2* + CO*", "face": "Ni(111)", "about": "Part of a network of reactions for the thermal atomic layer deposition of Ni on itself. The slab was cut from the crystal at rev-vdW-DF2's lattice (a = 3.497 Å), and is 6.1 Å thick, with its lowest 50% of atoms held. It's a magnet in rev-vdW-DF2, with up to 0.7 μB on an atom, and the learned potentials that proposed its structures take no spin. In rev-vdW-DF2's tests of this slab with Cl, CO and an adatom, a finer k-mesh than the energies' moved an energy of adsorption by up to 0.01 eV (0.8%), a wider cell (where the site was the same) by 0.007 eV (0.4%), and more held layers by 0.01 eV (0.6%), where the percentages are of those energies' mean size. r²SCAN+rVV10 makes the clean slab a stronger magnet than rev-vdW-DF2 does (0.81 μB an atom against 0.65), and can stand apart on it: counted from CH₄ and H₂, it puts a C atom 0.48 eV higher, against at most 0.13 on the pure metals without spin.", "method": "Plane-wave PAW DFT in our DFT code. rev-vdW-DF2 made the structures and vibrations, from starts that learned potentials proposed, and r²SCAN+rVV10, optB88-vdW and RPBE are single points on those structures. optB88-vdW is close kin to rev-vdW-DF2, so their agreement shows little, and RPBE has no dispersion, so it binds large fragments too weakly. A star marks what is adsorbed. Each fragment is alone in its cell on a clean face, where a film that grows is crowded and rough. Energies are electronic, with no zero-point energy unless they say so. The slab is Ni64, with its lowest 32 atoms held, in a cell of 0.85 nm² by 22.5 Å, with a dipole correction. Its k-mesh is 2×2 shifted for structures and 3×3 shifted for energies, which are extrapolated from a Gaussian smearing of 0.2 eV. Each energy had a search for lower electronic states. rev-vdW-DF2's also tested for a magnet, and the other methods have spin only where it found one. Wavenumbers are with the slab held still, so by the reduced mass the stretch of a bond to one of its atoms is too low, by up to about half where that atom is much the lighter. Reactants and products are each at their lowest found, and apart, from runs that aren't among those timed here. Atoms count as bonded within 1.22 times the sum of their covalent radii plus 0.1 Å, and hollows of different stacking aren't told apart.", "search": "The learned potential PET-MAD began 18 scans and 40 guesses with the bonds half made, and refined the lowest, which it also tried at 24 other places. Another learned potential climbed from 32 copies of the lowest tops. DFT tried 3 of the lowest paths, and a lower one may exist. Moves between sites and conformers are taken to be faster than the step. One calculator jumped between all these structures, which is the likely cause of any warning on its trajectory's energy.", "known_errors": ["Against 15 barriers of small molecules on Ru, Rh, Ir and NiAl, derived from measurements (three are those of functionals that match molecular beams, one of them RPBE), the mean absolute error was 0.41 eV (46% of the mean size) in rev-vdW-DF2, 0.50 (55%) in r²SCAN+rVV10, 0.35 (39%) in optB88-vdW and 0.16 (18%) in RPBE. On average rev-vdW-DF2 put the 7 from the gas 0.56 eV (77%) too low, the 5 splittings on the surface 0.29 eV (31%) too low and the 3 recombinations 0.28 eV (22%) too high. In rev-vdW-DF2, 29 differences between them of over 0.2 eV (0.87 on average) were 58% off, and 86% had the right sign. So rev-vdW-DF2 missed our pass mark (0.2 eV and 25%, with differences under 50% off and 85% right in sign). RPBE met it. Trends between faces are barely tested. No measured case had a halogen, a precursor or a large ligand, or was on Mo or a silicide.", "In all 26 whole reactions that were checked against tabulated enthalpies (of metal halides, carbonyls and RuO₄), all four methods put the way from the gaseous precursor to the film too far uphill, by a mean 1.6 to 1.9 eV a molecule (47% to 57% of the mean size). Their spread doesn't show this error, and how it's shared among the steps is unknown.", "A random 162 steps were searched again on PET-MAD alone, about three times as hard and from another seed. In rev-vdW-DF2 its top was over 0.1 eV lower (about 14% of a typical barrier) in 24, and that much higher in 11. Only 10 of the lower ones were converged saddles that lead to the products, and those were at most 0.5 eV lower.", "As a test of the program alone, VASP made r²SCAN+rVV10 single points on the same structures for 1099 steps of smaller fragments without spin. Its barriers differed from our DFT code's by a mean 0.004 eV (0.6% of their mean size), and by at most 0.03."], "outcome": "In DFT a rough band between a minimum of the reactants and one of the products showed no saddle above both, so the top is the highest minimum on it.", "top_above_the_reactants_eV": {"rev-vdW-DF2": 0.0, "r²SCAN+rVV10": 0.0, "optB88-vdW": 0.0, "RPBE": 0.0, "range": "0.00 eV, of values near zero (0.00 eV without RPBE)"}, "reaction_energy_eV": {"rev-vdW-DF2": -0.18, "r²SCAN+rVV10": 0.09, "optB88-vdW": -0.14, "RPBE": -0.3, "range": "0.39 eV, 220% of their mean size (0.27 eV without RPBE)", "signs": "differ"}, "rates": {"about": "By transition-state theory, at kT/h over the highest in free energy of the top and the two sides, with no tunnelling, diffusion or count of equivalent paths. Where two fragments meet, a constant is per site, and is to be multiplied by both coverages. The adsorbate's atoms vibrate harmonically on a rigid slab, with imaginary modes and those under 50 cm⁻¹ raised to that, which understates the entropy of what is loosely bound.", "°C": [200, 300, 400], "forward": {"rev-vdW-DF2_zero_point_change_to_the_top_eV": 0.0, "rev-vdW-DF2_prefactor_over_the_top_at_300_°C_per_s": "1.2e+13", "log10_rate_constant_per_s": {"rev-vdW-DF2": [13.0, 13.1, 13.1], "r²SCAN+rVV10": [11.8, 12.0, 12.2], "optB88-vdW": [13.0, 13.1, 13.1], "RPBE": [13.0, 13.1, 13.1], "range": [1.2, 1.1, 0.9], "range_without_RPBE": [1.2, 1.1, 0.9]}}, "backward": {"rev-vdW-DF2_zero_point_change_to_the_top_eV": -0.02, "rev-vdW-DF2_prefactor_over_the_top_at_300_°C_per_s": "1.7e+13", "log10_rate_constant_per_s": {"rev-vdW-DF2": [11.4, 11.8, 12.1], "r²SCAN+rVV10": [13.0, 13.1, 13.1], "optB88-vdW": [11.8, 12.2, 12.4], "RPBE": [10.2, 10.8, 11.2], "range": [2.8, 2.3, 1.9], "range_without_RPBE": [1.6, 1.3, 1.0]}}}, "in_rev-vdW-DF2": {"apart": {"Ni(CO)3*": "Ni to 3 Ni; C to 3 Ni (×3)", "Ni(CO)2*": "Ni to 3 Ni; C to 3 Ni (×2)", "CO*": "C to 3 Ni"}, "along_the_path": {"before": {"eV_against_the_top_on_the_structures_mesh": 0.0, "parting_Ni1–O3_Å": 2.21, "bonded": "Ni to 3 Ni; C to 3 Ni (×3)"}, "top": {"eV_against_the_top_on_the_structures_mesh": 0.0, "parting_Ni1–O3_Å": 2.21, "bonded": "Ni to 3 Ni; C to 3 Ni (×3)"}, "after": {"eV_against_the_top_on_the_structures_mesh": -0.08, "parting_Ni1–O3_Å": 3.81, "bonded": "Ni to 3 Ni; C to 3 Ni (×3)"}}, "at_the_top": {"bonds_to_the_slab_Å": {"Ni1–Ni(s)": [2.4, 2.4, 2.41], "C2–Ni(s)": [1.92, 1.93, 1.93], "C4–Ni(s)": [1.92, 1.92, 1.93], "C6–Ni(s)": [1.92, 1.93, 1.93]}, "own_bonds_Å": {"Ni1–O3": 2.21, "C2–O3": 1.22, "Ni1–O5": 2.17, "C4–O5": 1.22, "Ni1–O7": 2.18, "C6–O7": 1.22}, "bader_charge_e": -0.91, "bader_charges_e": {"Ni1": 0.64, "C2": 0.55, "O3": -1.06, "C4": 0.54, "O5": -1.06, "C6": 0.54, "O7": -1.06}, "work_function_eV": {"clean": 5.33, "with_it": 5.8}, "d_band_centre_of_the_bonded_atoms_when_clean_eV": -1.46, "moment_of_the_cell_μB": {"clean": 41.45, "with_it": 38.31}, "largest_move_of_a_slab_atom_Å": 0.15, "wavenumbers_cm-1": "95 100 132 143 156 157 161 164 195 280 284 286 314 320 322 380 383 384 1550 1559 1584", "structure_Å": "Ni1 0.00 0.00 1.89; C2 1.19 -2.08 1.36; O3 1.09 -1.81 2.54; C4 -2.38 0.01 1.36; O5 -2.07 -0.03 2.54; C6 1.20 2.06 1.36; O7 1.01 1.82 2.54; Ni(s) 0.00 -1.46 -0.01; Ni(s) -1.25 0.74 -0.02; Ni(s) 1.28 0.71 -0.02; Ni(s) 1.24 -3.56 0.15; Ni(s) 2.48 -1.44 0.07; Ni(s) -2.47 -1.43 0.07; Ni(s) -3.69 0.71 0.15; Ni(s) 0.01 2.86 0.06; Ni(s) 2.47 2.85 0.15"}}, "notes": ["In r²SCAN+rVV10 the top lies below the reactants or the products, so the barrier is only the rise to the higher of those."], "run_times": ["a search for a fragment's poses with the learned potential PET-MAD (71 atoms): 892 s on 16 vCPUs (AMD EPYC).", "a search for a step's saddles with the learned potential PET-MAD (71 atoms): 1,104 s on 16 vCPUs (Intel Xeon).", "rev-vdW-DF2 search for a saddle and its ends in our DFT code, with the learned potential PET-MAD choosing the steps (71 atoms): 1,590 s on 16 vCPUs (AMD EPYC).", "rev-vdW-DF2 relaxation of a slab in our DFT code (64 atoms): 78 s on 16 vCPUs (AMD EPYC).", "rev-vdW-DF2 single point on a slab in our DFT code, with a search for lower electronic states, 3 runs (64 to 71 atoms): 145 to 217 s each on 16 vCPUs (AMD EPYC, Intel Xeon).", "r²SCAN+rVV10 single point on a slab in our DFT code, with a search for lower electronic states, 2 runs (64 to 71 atoms): 550 to 1,119 s each on 16 vCPUs (Intel Xeon).", "optB88-vdW single point on a slab in our DFT code, with a search for lower electronic states, 2 runs (64 to 71 atoms): 158 to 272 s each on 16 vCPUs (AMD EPYC).", "RPBE single point on a slab in our DFT code, with a search for lower electronic states, 2 runs (64 to 71 atoms): 119 to 316 s each on 16 vCPUs (AMD EPYC, Intel Xeon).", "searches for saddles and their ends with a learned potential, and not DFT (71 atoms): 27 s on one shared H100.", "rev-vdW-DF2 force constants of an adsorbate by finite differences in our DFT code, 2 runs (71 atoms): 572 to 988 s each on 16 vCPUs (AMD EPYC, Intel Xeon)."]}